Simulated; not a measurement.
{"formula": "Tl2VIBr5", "space_group": "Imm2", "property": "band gap", "method": {"name": "HSE06, without phonons or spin–orbit coupling, but for the values that name the coupling", "program": "dft", "known_error": "In our tests on 44 magnetic insulators of 3d metals, HSE06 missed the measured gap, mostly an edge of absorption, by 0.7 eV on average, and was usually too wide."}, "notes": ["Whether the gap is direct is judged in the zone of the magnetic cell, which is twice as large as the crystal's primitive cell and folds its bands.", "HSE06 can hold up moments and open a false gap in a compound that is really a metal, as many with one d electron or a mixed valence are.", "That is with the moments along c, and is only an estimate, since a magnet's band edges may be other states in the two methods.", "The remaining notes are on the crystal's structure and ground state.", "r²SCAN+U+rVV10 can choose the wrong magnetic order, or give one to a crystal that really has none.", "A U can give moments to a compound with one d electron that really has none, as it does the metal SrVO₃, and VO₂, whose ions really pair.", "With a U, an order of the d orbitals can distort a crystal far more than it really does."], "caution": "Some of these results are doubtful; see the notes after them.", "structure": {"cell": {"a": 7.151, "b": 7.158, "c": 10.757}, "sites": [["Tl", "2a", 0, 0, 0], ["Tl", "2a", 0, 0, 0.4796], ["V", "2b", 0, 0.5, 0.2359], ["I", "2b", 0, 0.5, 0.4906], ["Br", "2b", 0, 0.5, 0.0027], ["Br", "8e", 0.2421, 0.2564, 0.2414]], "relaxed_in": "r²SCAN+U+rVV10 (U = 1 eV on V)", "starting_structure": "a calculated one from the Alexandria database"}, "values": {"band_gap_eV": 1.08, "gap_type": "indirect", "least_direct_gap_eV": 1.34, "band_gap_with_spin_orbit_eV": 1.0, "sizes_of_the_largest_moments_within_atomic_spheres_μB": {"V": 1.05}}, "ground_state": {"method": "r²SCAN+U+rVV10", "program": "dft", "energy_above_hull_meV_per_atom": 66, "band_gap_eV": 0.35, "band_gap_with_spin_orbit_eV": 0.27, "magnetic_order": "antiferromagnetic"}, "notes_on_the_results": {"notes": ["Those differ slightly, which adds to the error of any difference between the runs, and can by itself fail a check.", "HSE06 was started in more than one way, since it can stay in whichever state of an open shell it begins with.", "The run that is given began with a U on the d or f orbitals in its semilocal first stage alone.", "It ends 8.0 meV per atom below the state that HSE06 reaches from r²SCAN+U+rVV10's moments alone, on the same structure.", "The gap with spin–orbit coupling is HSE06's, less the 0.08 eV that the coupling takes from the gap in r²SCAN+U+rVV10 on this structure.", "The coupling changes the ground state's gap by at most a third, and on average narrows its direct gaps by under a third of the least one, so the bands are taken not to be inverted by it.", "The remaining notes are on the crystal's structure and ground state.", "The crystal's relaxation began in space group I4mm with 9 atoms in the primitive cell, and didn't keep that symmetry.", "The spins lie 7.2 Å or more apart and hardly couple, so they would be paramagnetic at all but the lowest temperatures."]}, "run_times": {"this_property": ["HSE06 single point with band energies (18 atoms, 18 k-points, bands at 6 k-points, spin-polarised): 2.2 min on 16 vCPUs (Intel Xeon).", "PBEsol+U single point (18 atoms, 4 k-points, spin-polarised): 16 s on 4 vCPUs (Intel Xeon).", "PBEsol+U single point, 5 runs (18 atoms, 4 k-points, spin-polarised): 4 to 10 s each on 16 vCPUs (Intel Xeon), summing to 44 s.", "PBEsol+U search for the lowest filling of the orbitals (18 atoms, 4 k-points, spin-polarised, light settings): 4.3 min on 4 vCPUs (Intel Xeon).", "HSE06 single point with band energies (18 atoms, 18 k-points, bands at 6 k-points, spin-polarised): 19 min on 16 vCPUs (Intel Xeon).", "Together these used 6.2 vCPU-hours."]}}